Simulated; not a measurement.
{"conductor": "Ir (fcc)", "boundary": "Σ3 (112)[1-10] symmetric tilt boundary", "disorientation_deg": 60.0, "guest": "Zn", "series": ["The resistance that guests add to the Σ3 (112)[1-10] symmetric tilt boundary of Ir (fcc)", "The resistance that Zn adds to conductors' grain boundaries"], "method": "Landauer transmission at zero bias between two semi-infinite perfect crystals, from plane-wave PAW DFT in our DFT code, in r²SCAN, PBEsol, LAK (the meta-GGA of Lebeda, Aschebrock and Kümmel) and PBEsol+SOC (with spin–orbit coupling), all on one structure. The junction's potential comes from a slab of 62 atoms, with about 15 Å or more of each crystal, k-points that span 38 Å or more, a Gaussian smearing of 0.1 eV and no search for lower electronic states. Each crystal's potential comes from a bulk run of its own. The plane waves fade out smoothly around 570 eV in r²SCAN, 330 eV in PBEsol, 570 eV in LAK and 330 eV in PBEsol+SOC. The conductance per area, G, is averaged over the electrons' energies at 300 K, with the atoms at rest, and is summed over 1,111 inequivalent k-points in r²SCAN, which the program refined. With G₁ and G₂ the perfect crystals' ballistic conductances, the specific resistance is 1/G − (1/G₁ + 1/G₂)/2, a formula that takes the arriving electrons' directions to be randomised. 1 fΩ m² is 10⁻¹⁵ Ω m². Those sizes and methods are of the cell with 5.52 guests per nm². The clean boundary has the same cutoffs, in its own repeat.", "structure_found_by": "The clean boundary is flat, ordered and at 0 K. 2,336 trials on interatomic potentials, ranked by the learned potential PET-MAD, proposed its forms. r²SCAN relaxed the best in a periodic bicrystal, whose boundaries are about 13 Å apart, and this is the lowest that ended soundly, or the simplest that ties with it. It was then set between two perfect crystals at r²SCAN's lattice, which were held at the offset of that bicrystal's grains, and r²SCAN relaxed the 19 Å between them again, in a slab with about 7 Å or more of each. At 1.38 guests per nm², a learned potential proposed the guest's sites, r²SCAN relaxed 5 of them, and the lowest sound one was taken. Each denser cell starts from that site in a smaller repeat, with no new search, so it needn't be the lowest form at its coverage, and whether it would form wasn't calculated. Every cell was relaxed as a bicrystal with guests at one of its two boundaries, whose grains could part and slide, and then between perfect crystals as the clean one was. The guests are an ordered array, and not a random one. The dilute guest had no moment over 0.1 μB, so no cell has spin.", "tests": "On 15 ordered grain boundaries in 11 conductors, 25 Å of each crystal in the slab changed the resistance by at most 0.5%. Relaxing a region about 10 Å thicker around each of those boundaries changed its resistance by at most 2%. As a second code, SIESTA with TBtrans repeated 200 of our smaller ordered boundaries in PBEsol, on the same structures and by the same formula. Of those, 95 had a guest, and 183 were drawn at random. It gave no result on 2 more. Our DFT code's whole resistance differed from SIESTA's by a median 1.3%, and by at most 20%. In seven null tests, in which the guest was the host's own atom in a shaken supercell, the resistance came within 1.5% of the clean boundary's, and our margin for a real change is twice that. Without the refined run, what the guests add in the main method moved by a median 0.2% of the clean boundary's resistance, and by at most 3%, in 51 cells of 19 cases. A null test at copper's coherent twin was then 3.6% off, so without that run the margin is 7% at a boundary that reflects under a tenth.", "lab_check": "We found no usable measurement of what a known amount of an impurity adds to a boundary's resistance. On elemental metals' clean boundaries this method missed its lab check, as in earlier studies, since real polycrystals resisted up to several times as much.", "the_dilute_site": {"about": "In r²SCAN, PBEsol and RPBE, on r²SCAN's structures, scaled to each method's lattice, at a fixed length and at 0 K. A negative energy favours the boundary over the guest's lowest site in the bulk. In 20 tests, twice the area moved such an energy by about 0.04 eV on average (3 to 6% of the mean size), and by 0.2 eV at most. The lab check above isn't of these energies.", "sort": "in place of Ir", "distance_from_the_boundary's_plane_A": 3.7, "segregation_energy_eV": {"r²SCAN": -0.16, "PBEsol": -0.15, "RPBE": -0.14}}, "by_coverage": [{"guests_per_nm2": 1.38, "guests'_spacing_along_their_rows_and_between_those_A": [8.6, 8.4], "doubts": ["Some of these results are doubtful; see the notes after them."], "results": {"r²SCAN": {"specific_resistance_fOhm_m2": 0.679, "conductance_per_fOhm_m2": 0.8469, "perfect_crystal's_ballistic_conductance_per_fOhm_m2": 1.99, "percent_of_channels_reflected": 57.5, "program's_estimate_of_the_k_sum's_error_in_the_conductance_percent": 0.9}, "PBEsol": {"specific_resistance_fOhm_m2": 0.665, "conductance_per_fOhm_m2": 0.8606, "perfect_crystal's_ballistic_conductance_per_fOhm_m2": 2.01, "percent_of_channels_reflected": 57.2, "program's_estimate_of_the_k_sum's_error_in_the_conductance_percent": 0.9}, "LAK": {"specific_resistance_fOhm_m2": 0.713, "conductance_per_fOhm_m2": 0.8174, "perfect_crystal's_ballistic_conductance_per_fOhm_m2": 1.96, "percent_of_channels_reflected": 58.3, "program's_estimate_of_the_k_sum's_error_in_the_conductance_percent": 1.0}, "PBEsol+SOC": {"specific_resistance_fOhm_m2": 0.714, "conductance_per_fOhm_m2": 0.8064, "perfect_crystal's_ballistic_conductance_per_fOhm_m2": 1.9, "percent_of_channels_reflected": 57.6, "program's_estimate_of_the_k_sum's_error_in_the_conductance_percent": 0.9}}, "clean_boundary's_specific_resistance_fOhm_m2": {"r²SCAN": 0.575, "PBEsol": 0.563, "LAK": 0.603, "PBEsol+SOC": 0.602}, "added_resistance_fOhm_m2": {"r²SCAN": 0.105, "PBEsol": 0.102, "LAK": 0.11, "PBEsol+SOC": 0.112}, "added_as_percent_of_the_clean": {"r²SCAN": 18, "PBEsol": 18, "LAK": 18, "PBEsol+SOC": 19}, "agreement": "All 4 methods with a value have it raise the resistance, by 18% to 19%.", "in_r²SCAN": {"guest's_neighbours_within_1.25_times_its_shortest_bonds_A": {"Ir": [2.67, 2.67, 2.69, 2.69, 2.7, 2.7, 2.7, 2.75, 2.75, 2.76, 2.76, 2.81]}, "widening_over_the_clean_boundary_A": -0.01, "grains'_slide_from_the_start_A": 0.0, "largest_change_in_a_distance_under_3.5_A_from_the_start_A": 0.01, "guest's_Bader_charge_e": 0.69}, "notes_on_the_results": {"doubts": ["In r²SCAN and PBEsol and LAK and PBEsol+SOC this cell or the clean one lacks the second, refined self-consistent run, so their difference is less sure."]}}, {"guests_per_nm2": 2.76, "guests'_spacing_along_their_rows_and_between_those_A": [5.4, 6.7], "doubts": ["Some of these results are doubtful; see the notes after them."], "results": {"r²SCAN": {"specific_resistance_fOhm_m2": 0.782, "conductance_per_fOhm_m2": 0.7801, "perfect_crystal's_ballistic_conductance_per_fOhm_m2": 2.0, "percent_of_channels_reflected": 61.0, "program's_estimate_of_the_k_sum's_error_in_the_conductance_percent": 0.8}, "PBEsol": {"specific_resistance_fOhm_m2": 0.771, "conductance_per_fOhm_m2": 0.7888, "perfect_crystal's_ballistic_conductance_per_fOhm_m2": 2.01, "percent_of_channels_reflected": 60.8, "program's_estimate_of_the_k_sum's_error_in_the_conductance_percent": 0.8}, "LAK": {"specific_resistance_fOhm_m2": 0.819, "conductance_per_fOhm_m2": 0.754, "perfect_crystal's_ballistic_conductance_per_fOhm_m2": 1.97, "percent_of_channels_reflected": 61.7, "program's_estimate_of_the_k_sum's_error_in_the_conductance_percent": 0.8}, "PBEsol+SOC": {"specific_resistance_fOhm_m2": 0.811, "conductance_per_fOhm_m2": 0.7476, "perfect_crystal's_ballistic_conductance_per_fOhm_m2": 1.9, "percent_of_channels_reflected": 60.7, "program's_estimate_of_the_k_sum's_error_in_the_conductance_percent": 0.9}}, "clean_boundary's_specific_resistance_fOhm_m2": {"r²SCAN": 0.575, "PBEsol": 0.563, "LAK": 0.603, "PBEsol+SOC": 0.602}, "added_resistance_fOhm_m2": {"r²SCAN": 0.207, "PBEsol": 0.208, "LAK": 0.216, "PBEsol+SOC": 0.21}, "added_as_percent_of_the_clean": {"r²SCAN": 36, "PBEsol": 37, "LAK": 36, "PBEsol+SOC": 35}, "agreement": "All 4 methods with a value have it raise the resistance, by 35% to 37%.", "in_r²SCAN": {"guest's_neighbours_within_1.25_times_its_shortest_bonds_A": {"Ir": [2.67, 2.68, 2.69, 2.69, 2.69, 2.7, 2.7, 2.72, 2.72, 2.76, 2.76, 2.8]}, "widening_over_the_clean_boundary_A": -0.02, "grains'_slide_from_the_start_A": 0.01, "largest_change_in_a_distance_under_3.5_A_from_the_start_A": 0.05, "guest's_Bader_charge_e": 0.71}, "notes_on_the_results": {"doubts": ["In r²SCAN and PBEsol and LAK and PBEsol+SOC this cell or the clean one lacks the second, refined self-consistent run, so their difference is less sure."]}}, {"guests_per_nm2": 5.52, "guests'_spacing_along_their_rows_and_between_those_A": [2.7, 6.7], "doubts": ["Some of these results are doubtful; see the notes after them."], "results": {"r²SCAN": {"specific_resistance_fOhm_m2": 1.01, "conductance_per_fOhm_m2": 0.6627, "perfect_crystal's_ballistic_conductance_per_fOhm_m2": 2.0, "percent_of_channels_reflected": 66.8, "program's_estimate_of_the_k_sum's_error_in_the_conductance_percent": 0.8}, "PBEsol": {"specific_resistance_fOhm_m2": 0.976, "conductance_per_fOhm_m2": 0.6791, "perfect_crystal's_ballistic_conductance_per_fOhm_m2": 2.01, "percent_of_channels_reflected": 66.3, "program's_estimate_of_the_k_sum's_error_in_the_conductance_percent": 0.8}, "LAK": {"specific_resistance_fOhm_m2": 1.07, "conductance_per_fOhm_m2": 0.6336, "perfect_crystal's_ballistic_conductance_per_fOhm_m2": 1.97, "percent_of_channels_reflected": 67.8, "program's_estimate_of_the_k_sum's_error_in_the_conductance_percent": 0.8}, "PBEsol+SOC": {"specific_resistance_fOhm_m2": 1.01, "conductance_per_fOhm_m2": 0.6493, "perfect_crystal's_ballistic_conductance_per_fOhm_m2": 1.9, "percent_of_channels_reflected": 65.9, "program's_estimate_of_the_k_sum's_error_in_the_conductance_percent": 0.9}}, "clean_boundary's_specific_resistance_fOhm_m2": {"r²SCAN": 0.575, "PBEsol": 0.563, "LAK": 0.603, "PBEsol+SOC": 0.602}, "added_resistance_fOhm_m2": {"r²SCAN": 0.434, "PBEsol": 0.413, "LAK": 0.467, "PBEsol+SOC": 0.413}, "added_as_percent_of_the_clean": {"r²SCAN": 76, "PBEsol": 73, "LAK": 77, "PBEsol+SOC": 69}, "agreement": "All 4 methods with a value have it raise the resistance, by 69% to 77%.", "in_r²SCAN": {"guest's_neighbours_within_1.25_times_its_shortest_bonds_A": {"Ir": [2.65, 2.65, 2.68, 2.68, 2.69, 2.69, 2.69, 2.78, 2.78, 2.81], "Zn": [2.72, 2.72]}, "widening_over_the_clean_boundary_A": -0.06, "grains'_slide_from_the_start_A": 0.01, "largest_change_in_a_distance_under_3.5_A_from_the_start_A": 0.05, "guest's_Bader_charge_e": 0.62}, "notes_on_the_results": {"doubts": ["In r²SCAN and PBEsol and LAK and PBEsol+SOC this cell or the clean one lacks the second, refined self-consistent run, so their difference is less sure."]}}], "the_boundary": {"about": "In r²SCAN, for the clean boundary in the periodic bicrystal. A bond joins atoms within 3.28 Å. An atom is disturbed if its neighbours lie, as a root mean square, over a tenth of the shortest bond from their places in either grain.", "lattice_constants_A": [3.845, 3.845, 3.845], "energy_J_m2": 0.97, "excess_volume_A3_per_A2": 0.23, "repeat's_area_A2": 18.1, "the_boundary's_plane_is": "a glide plane", "disturbed_atoms_per_nm2": 33.1, "net_bonds_missing_per_nm2": 22.1, "shortest_distances_A": {"bicrystal": {"Ir–Ir": 2.62}, "bulk": {"Ir–Ir": 2.72}}}, "structure_at_5.52_guests_per_nm2": {"guest's_place_among_the_atoms_between_counted_from_0": 7, "repeat_in_the_plane_A": [[2.7188, 0.0, 0.0], [0.0, 6.6597, 0.0]], "lower_crystal": {"fills_the_heights_below_A": 3.255, "vectors_A": [[-2.7188, 0.0, 0.0], [0.0, -6.6597, 0.0], [1.3594, -2.2199, 0.7849]], "atoms_A": [["Ir", 0.677, 6.104, 6.002]]}, "atoms_between_A": [["Ir", 2.037, 6.104, 3.654], ["Ir", 0.677, 3.891, 4.422], ["Ir", 2.037, 1.665, 5.208], ["Ir", 0.677, 6.093, 6.036], ["Ir", 2.037, 3.874, 6.762], ["Ir", 0.677, 1.68, 7.565], ["Ir", 2.037, 6.12, 8.366], ["Zn", 0.677, 3.906, 9.072], ["Ir", 2.036, 1.641, 9.925], ["Ir", 0.677, 6.158, 10.753], ["Ir", 2.036, 3.905, 11.351], ["Ir", 0.677, 1.748, 12.197], ["Ir", 0.677, 5.067, 13.249], ["Ir", 2.036, 0.571, 14.102], ["Ir", 0.677, 2.812, 14.745], ["Ir", 2.036, 5.004, 15.563], ["Ir", 0.677, 0.572, 16.415], ["Ir", 2.036, 2.793, 17.131], ["Ir", 0.677, 5.007, 17.942], ["Ir", 2.036, 0.561, 18.741], ["Ir", 0.677, 2.788, 19.489], ["Ir", 2.036, 5.004, 20.3], ["Ir", 0.677, 0.566, 21.093], ["Ir", 2.036, 2.787, 21.852]], "upper_crystal": {"fills_the_heights_above_A": 22.261, "vectors_A": [[2.7188, 0.0, 0.0], [0.0, 6.6597, 0.0], [-1.3594, 2.2199, 0.7849]], "atoms_A": [["Ir", 2.036, 0.571, 18.729]]}}, "run_times": ["r²SCAN relaxation between two leads, in our DFT code, 2 runs (42 atoms): 56 to 190 s each on 16 vCPUs (AMD EPYC, Intel Xeon).", "r²SCAN relaxation of a bicrystal and its third vector, in our DFT code (128 atoms): 19 s on one H100.", "r²SCAN relaxation of a bicrystal and its third vector, in our DFT code (128 atoms): 101 s on 32 vCPUs (AMD EPYC 9755).", "r²SCAN relaxation between two leads, in our DFT code (168 atoms): 517 s on 32 vCPUs (AMD EPYC).", "r²SCAN transmission in our DFT code, 2 runs (124 to 248 atoms): 112 to 357 s each on one H100.", "PBEsol transmission in our DFT code, 2 runs (124 to 248 atoms): 94 to 255 s each on one H100.", "LAK transmission in our DFT code, 2 runs (124 to 248 atoms): 113 to 443 s each on one H100.", "PBEsol+SOC transmission in our DFT code, 3 runs (62 to 248 atoms): 162 to 1,432 s each on one H100.", "r²SCAN transmission in our DFT code, 2 runs (62 atoms): 892 to 1,684 s each on 16 vCPUs (AMD EPYC, Intel Xeon Platinum 8488C).", "PBEsol transmission in our DFT code, 2 runs (62 atoms): 503 to 627 s each on 16 vCPUs (AMD EPYC, Intel Xeon).", "LAK transmission in our DFT code, 2 runs (62 atoms): 877 to 1,436 s each on 16 vCPUs (AMD EPYC, Intel Xeon Platinum 8488C).", "PBEsol+SOC transmission in our DFT code (62 atoms): 1,005 s on 32 vCPUs (AMD EPYC).", "r²SCAN relaxation of a bicrystal and its third vector, in our DFT code, 4 runs (32 to 64 atoms): 42 to 196 s each on 16 vCPUs (AMD EPYC, Intel Xeon 6975P-C).", "r²SCAN relaxation between two leads, in our DFT code (84 atoms): 16 s on one H100."]}